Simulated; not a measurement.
{"formula": "Ba5Bi3O", "space_group": "I4/mcm", "property": "relaxed structure and formation energy", "method": {"name": "r²SCAN+rVV10", "program": "dft", "known_error": "On compounds with a large volume per atom in our tests, it missed measured formation enthalpies by 0.06 eV per atom and volumes by 1.7% on average. Its competing phases and elements may have used one too. Put on one zero, their energies agreed within 0.13 meV per atom in nine of ten, but about one magnetic run in fifty ended in another state."}, "notes": ["A learned potential took the relaxation's first steps, and DFT finished it. No distortion of lower symmetry was looked for, except any that an order of spins or orbitals brings, so the crystal may be unstable against one.", "The values with spin–orbit coupling rest on a further run, with no atom moved and the spins started along c. All the others leave it out.", "The hull is built from a list of measured and predicted phases of these elements, in the same method. Most of those were relaxed by a learned potential and then loosely by DFT, which in a few left the potential's cell as it was.", "Without spin–orbit coupling, which lowers free atoms of Tl, Pb, Bi and Po, the cohesive energy is too high.", "A label such as Ba1 counts that element's sites, in the structure's order.", "The formation energy is relative to bcc Ba, rhombohedral Bi and O₂ molecules.", "Our list of phases has no other structure of this formula, so none was compared.", "Its gap is called direct or indirect in the zone of the magnetic cell, which is twice as large as the crystal's primitive cell and folds its bands.", "Its band edges weren't searched for again with spin–orbit coupling, so its gap with that may be too wide. Its two gaps alone don't show whether spin–orbit coupling has inverted the bands.", "Without spin–orbit coupling, the gap in r²SCAN+rVV10 of a compound of Pb, Bi or Po can be far wider than the real one, as it is in PbTe and Bi₂Te₃.", "With spin–orbit coupling a gap in r²SCAN+rVV10 is usually too narrow, unless the bands are inverted, so it needn't be nearer the real one than the gap without.", "r²SCAN+rVV10 can choose the wrong magnetic order, or give one to a crystal that really has none."], "structure": {"cell": {"a": 9.3, "c": 15.952}, "sites": [["Ba", "4c", 0, 0, 0], ["Ba", "16l", 0.1508, 0.6508, 0.1538], ["Bi", "4a", 0, 0, 0.25], ["Bi", "8h", 0.3625, 0.8625, 0], ["O", "4b", 0, 0.5, 0.25]], "relaxed_in": "r²SCAN+rVV10", "before_relaxation": {"source": "a calculated one from the Alexandria database", "space_group": "I4/mcm", "cell": {"a": 9.402, "c": 16.341}, "sites": [["Ba", "4c", 0, 0, 0], ["Ba", "16l", 0.1504, 0.6504, 0.1533], ["Bi", "4a", 0, 0, 0.25], ["Bi", "8h", 0.3632, 0.8632, 0], ["O", "4b", 0, 0.5, 0.25]]}}, "values": {"formation_energy_eV_per_atom": -1.587, "energy_above_hull_meV_per_atom": 4, "cohesive_energy_eV_per_atom": 3.99, "band_gap_eV": 0.36, "gap_is_direct": true, "least_direct_gap_eV": 0.36, "density_g_per_cm3": 6.4, "volume_Å3_per_atom": 38.32, "magnetic_order": "antiferromagnetic", "kind_of_order_is_decided_in_this_method": true, "net_moment_μB_per_formula_unit": 0.0, "formation_energy_with_spin_orbit_eV_per_atom": -1.581, "band_gap_with_spin_orbit_eV": 0.14, "dimensions_of_bonding": 3, "is_polar": false, "nearest_neighbours_Å": {"Ba–O": 2.51, "Ba–Bi": 3.61}, "neighbours": {"Ba1": "6 Bi (4 at 3.61 and 2 at 3.99 Å) and 8 Ba at 4.31 Å", "Ba2": "1 O at 2.51 Å, 5 Bi (2 at 3.64, 1 at 3.71 and 2 at 3.86 Å) and 6 Ba at 3.97 to 4.31 Å", "Bi1": "10 Ba (8 at 3.86 and 2 at 3.99 Å)", "Bi2": "8 Ba (2 at 3.61, 4 at 3.64 and 2 at 3.71 Å) and 1 Bi at 3.62 Å", "O": "4 Ba at 2.51 Å [OBa₄ tetrahedron, angles 105 to 112°]"}, "lowest_mixture_of_other_formulas": [{"formula": "Ba4Bi2O", "space_group": "I4mm", "share_of_atoms": 0.691, "formation_energy_eV_per_atom": -1.729, "structure_is_from": "the Materials Project"}, {"formula": "Ba11Bi10", "space_group": "Immm", "share_of_atoms": 0.259, "formation_energy_eV_per_atom": -1.142, "structure_is_by_analogy": true}, {"formula": "Ba2BiO", "space_group": "I4/m", "share_of_atoms": 0.049, "formation_energy_eV_per_atom": -2.017, "structure_is_from": "our own calculations"}], "energy_above_that_mixture_meV_per_atom": 4}, "notes_on_the_results": {"notes": ["The relaxed crystal is itself among the listed phases, one from Alexandria."]}, "run_times": {"relaxation_and_ground_state": ["The learned potential PET-MAD, first guess at the structure, which DFT may not use (18 atoms): 16 s on 4 vCPUs (Intel Xeon).", "r²SCAN+rVV10 single point (18 atoms, 16 k-points, spin-polarised): 15 s on 4 vCPUs (AMD EPYC).", "r²SCAN+rVV10 single point, 13 runs: from 7 s (18 atoms, 75 k-points, light settings) to 39 s (18 atoms, 75 k-points, spin-polarised, light settings) on 16 vCPUs (AMD EPYC), summing to 4.2 min.", "r²SCAN+rVV10 relaxation, 3 runs (spin-polarised): from 23 s (18 atoms, 128 k-points, 2 steps) to 64 s (36 atoms, 64 k-points, 3 steps) on 16 vCPUs (AMD EPYC), summing to 2.0 min.", "r²SCAN+rVV10 single point with band energies, 2 runs (36 atoms, 64 k-points, spin-polarised): 88 s (bands at 30 k-points) and 1.8 min (bands at 34 k-points) on 16 vCPUs (AMD EPYC).", "r²SCAN+rVV10+SOC single point with band energies (36 atoms, 8 k-points, bands at 9 k-points): 24 min on 16 vCPUs (AMD EPYC).", "Together these used 8.9 vCPU-hours."]}}